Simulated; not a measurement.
{"material": "amorphous Hf₀.₈Si₀.₂O₂ on Si", "family": "amorphous insulators on silicon, germanium and other cubic channels", "design": {"channel": "Si", "host": "Hf", "guest": "Si", "share": 0.2, "nitrogen": 0}, "what": "one cell of amorphous Hf₀.₈Si₀.₂O₂", "formula": "Hf28O70Si7", "method": "Quenched from the melt with the learned potential PET-MAD, which also gave the vibrations, and relaxed with its cell in r²SCAN (our DFT code). The gap with vibrations is from one snapshot, so its difference from the gap at rest is noisy. A gap is at Γ. It passes over one filled level for every 20 anions, and up to as many empty ones that are spread over fewer than ten atoms. The optical permittivity is from r²SCAN in VASP.", "check_against_measurements": {"summary": "This method failed its check, against internal photoemission from one group on 12 channels and photoemission from seven groups on silicon. Between channels, a change in the insulator's conduction edge over the channel's valence edge was 0.68 eV off (root mean square), where 0.5 was allowed and predicting no change gives 0.70. A change of insulator was 0.69 eV off for electrons, against 0.64, and 0.87 for holes, against 0.92. Without silica, both were about twice as far off as predicting no change. Against internal photoemission, the conduction edges of insulators other than silica lay 0.5 eV too low on silicon, on average, and 0.5 eV too high on germanium. Barriers for holes were 0.7 eV too high on average, and Al₂O₃'s and HfO₂'s on silicon 0.9 to 2.3 eV too high. Nine of the alloy channels weren't compared, SiGe among them. The channel's gap, which the barrier for electrons subtracts, is unchecked, as are the density, the permittivity and the bonds.", "properties": {}}, "caveats": ["By our own rule, a cell is partly crystallised if its cations' strongest Bragg peak is over half a perfect crystal's. Glassy ones have 0.15 to 0.4 of it, and some lie between.", "The hybrid's gaps of these glasses can miss those of real films by about 2 eV either way. Silica's is 9.9 eV against a measured 8.9 (Afanas'ev and Stesmans, 2000)."], "quench_ps": 13.8, "partly_crystallised": false, "density_g_cm3": 7.888, "optical_permittivity_zz": 3.809, "gap_ev": {"r2scan": 4.532, "hse06": 5.609, "dielectric_dependent_pbe0": 6.488, "dielectric_dependent_pbe0_with_vibrations": 6.278}, "cations": {"Hf": {"anions_around": 6.536, "median_bond_angstrom": 2.117}, "Si": {"anions_around": 4.143, "median_bond_angstrom": 1.632}}, "largest_force_left_ev_angstrom": 0.047, "structure_from_learned_potential": {"lattice_angstrom": [[11.072, 0.0, 0.0], [0.0, 11.072, 0.0], [0.0, 0.0, 11.072]], "sites_fractional": [["O", 0.5026, 0.9572, 0.4632], ["Hf", 0.0994, 0.0844, 0.4327], ["Hf", 0.2607, 0.2903, 0.2811], ["O", 0.337, 0.6621, 0.3845], ["Hf", 0.5299, 0.3135, 0.4467], ["Hf", 0.5793, 0.8365, 0.583], ["O", 0.5855, 0.2743, 0.0799], ["O", 0.116, 0.3112, 0.6718], ["O", 0.7674, 0.1336, 0.9866], ["O", 0.1066, 0.0506, 0.6207], ["O", 0.1428, 0.2701, 0.439], ["O", 0.314, 0.0333, 0.7262], ["O", 0.7825, 0.8131, 0.0653], ["Si", 0.9627, 0.3204, 0.1285], ["O", 0.4949, 0.2465, 0.6205], ["Si", 0.108, 0.7002, 0.7456], ["Hf", 0.9987, 0.6438, 0.5147], ["Hf", 0.1753, 0.1737, 0.7668], ["Hf", 0.1662, 0.0796, 0.0925], ["Hf", 0.2427, 0.8941, 0.6288], ["O", 0.5566, 0.6728, 0.4924], ["O", 0.1087, 0.9004, 0.1414], ["O", 0.956, 0.8455, 0.5557], ["O", 0.7135, 0.833, 0.4661], ["O", 0.1883, 0.7085, 0.6172], ["Hf", 0.4709, 0.4058, 0.7096], ["Hf", 0.3884, 0.6265, 0.5481], ["O", 0.635, 0.6511, 0.9738], ["O", 0.5285, 0.0299, 0.1892], ["Si", 0.7027, 0.1174, 0.6411], ["O", 0.6939, 0.2056, 0.5209], ["O", 0.3453, 0.261, 0.7923], ["O", 0.7963, 0.0092, 0.2432], ["O", 0.9224, 0.1266, 0.4225], ["O", 0.9774, 0.0441, 0.0512], ["Hf", 0.9198, 0.8793, 0.1614], ["O", 0.6381, 0.2331, 0.3005], ["Hf", 0.8118, 0.613, 0.0604], ["Hf", 0.7715, 0.5804, 0.7282], ["O", 0.1126, 0.4994, 0.5175], ["O", 0.8532, 0.789, 0.3126], ["O", 0.9341, 0.2751, 0.9893], ["O", 0.5961, 0.0134, 0.6664], ["Hf", 0.4078, 0.2892, 0.9808], ["Hf", 0.4717, 0.1187, 0.761], ["O", 0.9308, 0.3524, 0.5169], ["O", 0.7378, 0.4411, 0.05], ["O", 0.4006, 0.7983, 0.6327], ["O", 0.297, 0.4391, 0.9433], ["Hf", 0.9514, 0.9547, 0.7103], ["O", 0.6748, 0.7553, 0.722], ["O", 0.2422, 0.9414, 0.454], ["O", 0.3222, 0.226, 0.1277], ["O", 0.0854, 0.256, 0.1782], ["O", 0.0948, 0.7082, 0.3751], ["Hf", 0.7101, 0.8144, 0.8936], ["O", 0.4055, 0.6463, 0.9093], ["Hf", 0.6809, 0.1252, 0.161], ["Hf", 0.6234, 0.4168, 0.1997], ["O", 0.294, 0.979, 0.0187], ["O", 0.9669, 0.6959, 0.1272], ["O", 0.6958, 0.5948, 0.2194], ["Hf", 0.4081, 0.0264, 0.3426], ["O", 0.9171, 0.5659, 0.358], ["O", 0.4349, 0.4499, 0.5262], ["O", 0.17, 0.1759, 0.9404], ["O", 0.8472, 0.2816, 0.2169], ["O", 0.5545, 0.8918, 0.935], ["O", 0.8164, 0.6115, 0.5521], ["O", 0.0258, 0.9425, 0.3408], ["Hf", 0.3539, 0.5803, 0.2302], ["Si", 0.5011, 0.6325, 0.0186], ["Hf", 0.741, 0.654, 0.3894], ["O", 0.8171, 0.0308, 0.6072], ["O", 0.21, 0.4638, 0.252], ["O", 0.2116, 0.6796, 0.178], ["O", 0.3365, 0.5327, 0.7209], ["O", 0.3924, 0.205, 0.3905], ["O", 0.4475, 0.409, 0.2911], ["O", 0.215, 0.0948, 0.2845], ["O", 0.6831, 0.4279, 0.3901], ["O", 0.3538, 0.8882, 0.2429], ["O", 0.6862, 0.1911, 0.765], ["Hf", 0.8164, 0.2817, 0.4033], ["Hf", 0.8542, 0.9394, 0.4243], ["Hf", 0.4432, 0.9123, 0.0719], ["Si", 0.9147, 0.1307, 0.952], ["O", 0.8441, 0.9196, 0.8408], ["O", 0.8021, 0.4203, 0.8031], ["O", 0.1728, 0.6345, 0.8574], ["O", 0.9751, 0.1151, 0.8164], ["O", 0.1052, 0.8496, 0.7647], ["O", 0.8329, 0.6577, 0.8868], ["Hf", 0.1875, 0.8348, 0.2869], ["Hf", 0.057, 0.5828, 0.2365], ["O", 0.5439, 0.3678, 0.8737], ["O", 0.9841, 0.6385, 0.705], ["Hf", 0.7149, 0.3164, 0.9124], ["O", 0.4828, 0.5062, 0.0954], ["Si", 0.2977, 0.5582, 0.8628], ["Si", 0.0753, 0.3617, 0.5412], ["O", 0.9671, 0.4668, 0.1224], ["O", 0.4756, 0.1263, 0.9338], ["O", 0.4537, 0.7258, 0.1223], ["O", 0.6064, 0.5145, 0.6909]]}, "structure_after_r2scan": {"lattice_angstrom": [[10.638, -0.061, 0.172], [-0.061, 10.813, 0.325], [0.172, 0.325, 11.568]], "sites_fractional": [["O", 0.5291, 0.9875, 0.4696], ["Hf", 0.1046, 0.0809, 0.4461], ["Hf", 0.2688, 0.2968, 0.282], ["O", 0.33, 0.6705, 0.3886], ["Hf", 0.5358, 0.3166, 0.4464], ["Hf", 0.6038, 0.8482, 0.5687], ["O", 0.5846, 0.2774, 0.0853], ["O", 0.1579, 0.2956, 0.6788], ["O", 0.7722, 0.1468, 0.9827], ["O", 0.1128, 0.0532, 0.6246], ["O", 0.166, 0.2661, 0.4472], ["O", 0.3116, 0.004, 0.7569], ["O", 0.7653, 0.8144, 0.0427], ["Si", 0.9722, 0.3262, 0.121], ["O", 0.5159, 0.2219, 0.6065], ["Si", 0.0934, 0.6892, 0.7186], ["Hf", 0.9944, 0.5613, 0.493], ["Hf", 0.1883, 0.1525, 0.7857], ["Hf", 0.163, 0.0805, 0.1178], ["Hf", 0.2503, 0.891, 0.6343], ["O", 0.5566, 0.6648, 0.491], ["O", 0.0825, 0.9178, 0.2047], ["O", 0.8176, 0.9188, 0.5704], ["O", 0.689, 0.8311, 0.4117], ["O", 0.2027, 0.7058, 0.6126], ["Hf", 0.485, 0.3751, 0.7102], ["Hf", 0.3787, 0.6172, 0.5523], ["O", 0.6216, 0.649, 0.9573], ["O", 0.5413, 0.0297, 0.1978], ["Si", 0.6716, 0.1646, 0.6444], ["O", 0.7106, 0.244, 0.5143], ["O", 0.37, 0.228, 0.8002], ["O", 0.8076, 0.0075, 0.2313], ["O", 0.9263, 0.1312, 0.4101], ["O", 0.9838, 0.0368, 0.0453], ["Hf", 0.9057, 0.8731, 0.1399], ["O", 0.6451, 0.2422, 0.3013], ["Hf", 0.8104, 0.6171, 0.0374], ["Hf", 0.7791, 0.5785, 0.7164], ["O", 0.1706, 0.4898, 0.5293], ["O", 0.8671, 0.7756, 0.2971], ["O", 0.963, 0.2763, 0.9922], ["O", 0.6107, 0.0154, 0.6782], ["Hf", 0.3791, 0.2786, 0.9779], ["Hf", 0.4854, 0.0631, 0.8096], ["O", 0.9668, 0.3646, 0.5316], ["O", 0.7352, 0.4455, 0.0466], ["O", 0.4175, 0.8006, 0.6231], ["O", 0.2676, 0.4252, 0.935], ["Hf", 0.9203, 0.9954, 0.695], ["O", 0.6737, 0.7427, 0.7127], ["O", 0.2666, 0.9451, 0.4648], ["O", 0.3282, 0.2205, 0.1411], ["O", 0.091, 0.2614, 0.1838], ["O", 0.0755, 0.6742, 0.3753], ["Hf", 0.6997, 0.8141, 0.871], ["O", 0.3753, 0.6464, 0.9162], ["Hf", 0.69, 0.143, 0.1665], ["Hf", 0.6163, 0.4244, 0.1943], ["O", 0.2746, 0.9613, 0.0458], ["O", 0.9675, 0.7021, 0.1015], ["O", 0.6937, 0.6023, 0.2044], ["Hf", 0.4202, 0.0267, 0.3482], ["O", 0.9333, 0.4839, 0.3408], ["O", 0.4331, 0.4373, 0.5379], ["O", 0.2026, 0.1752, 0.9564], ["O", 0.8495, 0.2826, 0.2064], ["O", 0.532, 0.9002, 0.9073], ["O", 0.812, 0.6061, 0.5224], ["O", 0.0363, 0.9076, 0.429], ["Hf", 0.3549, 0.5996, 0.2353], ["Si", 0.4829, 0.6348, 0.0104], ["Hf", 0.7135, 0.6483, 0.3787], ["O", 0.8209, 0.1416, 0.6702], ["O", 0.2093, 0.4733, 0.2406], ["O", 0.2072, 0.7015, 0.1896], ["O", 0.3556, 0.5236, 0.728], ["O", 0.4012, 0.2057, 0.3848], ["O", 0.4411, 0.4229, 0.2982], ["O", 0.2126, 0.0954, 0.2978], ["O", 0.6817, 0.4438, 0.3756], ["O", 0.355, 0.8903, 0.2527], ["O", 0.6271, 0.2168, 0.7782], ["Hf", 0.8399, 0.3093, 0.3908], ["Hf", 0.8508, 0.9321, 0.396], ["Hf", 0.4443, 0.9304, 0.0777], ["Si", 0.9257, 0.1385, 0.9532], ["O", 0.8316, 0.9353, 0.8335], ["O", 0.8067, 0.426, 0.8184], ["O", 0.1539, 0.6187, 0.8291], ["O", 0.9979, 0.1179, 0.8295], ["O", 0.0734, 0.8378, 0.7283], ["O", 0.8353, 0.6658, 0.8682], ["Hf", 0.1872, 0.8262, 0.3251], ["Hf", 0.0529, 0.587, 0.2189], ["O", 0.5195, 0.3889, 0.8885], ["O", 0.9776, 0.6131, 0.6686], ["Hf", 0.694, 0.3258, 0.9187], ["O", 0.4661, 0.5108, 0.0986], ["Si", 0.2862, 0.5484, 0.8535], ["Si", 0.1201, 0.3495, 0.5543], ["O", 0.9749, 0.475, 0.1032], ["O", 0.4737, 0.1064, 0.9741], ["O", 0.452, 0.7361, 0.1077], ["O", 0.63, 0.48, 0.6745]]}, "run_times": ["r²SCAN and HSE06 on the channel's crystal in our DFT code (8 atoms): 26 s on 16 vCPUs (Intel Xeon).", "melt, quench and vibrations of the glass with PET-MAD, 6 runs (105 atoms): 2,193 to 2,435 s each on 4 vCPUs (AMD EPYC).", "r²SCAN relaxation of the glass in our DFT code, 6 runs (105 atoms): 224 to 977 s each on 16 vCPUs (AMD EPYC, Intel Xeon).", "levels of the glass in our DFT code, once with HSE06 and twice with dielectric-dependent PBE0, 6 runs (105 atoms): 405 to 776 s each on 16 vCPUs (AMD EPYC, Intel Xeon).", "melt and quench of the insulator on the channel with PET-MAD, 10 runs (224 atoms): 800 to 1,470 s each on 16 vCPUs (AMD EPYC, Intel Xeon).", "r²SCAN relaxation of the stack in our DFT code, 10 runs (224 atoms): 174 to 347 s each on 16 vCPUs (AMD EPYC, Intel Xeon)."]}